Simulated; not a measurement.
{"material": "amorphous SiO₂/largely crystalline HfO₂ with an oxide layer of 50% Mg and 50% Sr", "family": "dipole layers between amorphous silica and largely crystalline hafnia", "design": {"dopant": "Mg", "codopant": "Sr", "share": 50}, "added_cations_1e14_per_cm2": {"Mg": 3.63, "Sr": 3.63}, "method": "Learned potentials made this structure. NEP89 quenched the two films, and PET-MAD relaxed them, and then, with every mass set to 25 u, melted the middle of the stack at 5000 K, held it at 3200 K for 4.5 ps, cooled it to 1400 K in 9 ps and then to 100 K, and relaxed it. r²SCAN at 500 eV (PAW, Γ point, dipole correction) then relaxed it for up to 12 steps, towards 0.12 eV/Å. Atoms tagged 0 stayed where the potentials put them, and those tagged 2 moved as one body. The undoped stacks' and crystalline oxides' values were calculated beforehand in the DFT code, with the same PAW files. A threshold shift is the vacuum step of a blank, which is the same stack with a layer of HfO₂, less this stack's.", "check_against_measurements": "This method missed its check: for six elements, differences between mean shifts were 0.32 V off, where 0.25 was allowed and predicting no change gives 0.44. That supports a large change's direction, and not its size. The other quantities are unchecked. Measured with Sr alone, in other stacks: the most negative of five caps of unknown dose (Kirsch et al., Applied Physics Letters, 2008), whose shifts were 0.25 to 0.6 V in size (Sivasubramani et al., VLSI Symposium 2007).", "limits": "There is no silicon channel, gate metal or fixed charge, and the layer was put at the interface by hand. The potentials have no explicit long-range electrostatics. PET-MAD's energies favour large dipoles more than r²SCAN's do, so it probably exaggerates differences between layers. The slab's free faces can set its gap. The melt's height is fixed by an assumed volume for each oxide, which the added thickness mostly repeats.", "note": "This is one small glass. Its step scatters from glass to glass by 0.6 to 1.2 V, depending on the layer, so only the mean of many is a prediction. A state's shares are as the DFT code divides it among the atoms, and another division would give other shares.", "zero_of_the_shifts": "The blank only adds HfO₂ to HfO₂, which should shift nothing, yet its vacuum step lies 0.26 ± 0.05 V from that of the stack with no layer, for an unknown cause. So the zero of these shifts is unsure by about that much, and those from the blank were mostly more negative than the measured ones.", "threshold_shift_of_all_cells_V": {"mean": -0.717, "standard_error": 0.08, "cells": 128, "mean_from_the_stack_with_no_layer": -0.452}, "r2SCAN": {"vacuum_step_hafnia_less_silica_eV": 0.173, "slab_gap_eV": 3.789, "highest_filled_state_shares": {"Si": 0.01, "O": 0.95, "Hf": 0.03, "Mg": 0.01, "Sr": 0.01}, "lowest_empty_state_shares": {"Si": 0.31, "O": 0.66, "Hf": 0.0, "Mg": 0.01, "Sr": 0.02}, "threshold_shift_V": -2.148, "largest_force_left_eV_per_angstrom": 0.074, "dopants": {"Mg": {"effective_coordination_number": 4.06, "oxygen_bond_angstrom": 1.987, "share_of_its_oxygens_on_Si": 0.71, "share_of_its_oxygens_on_Hf": 0.29}, "Sr": {"effective_coordination_number": 5.42, "oxygen_bond_angstrom": 2.534, "share_of_its_oxygens_on_Si": 0.86, "share_of_its_oxygens_on_Hf": 0.32}}, "Si_O_Si_bridges": 39, "oxygens_on_one_Si": 18, "O_O_bonds": 0}, "structure_from_the_learned_potentials": {"cell_angstrom": [10.5, 10.5, 29.0], "elements": "Si Si O O O Si O Si Si O O Si O O Si O O O O O O Si O O Si Si Si Si O O O Si O O O O Si O Si O O O O O Si O O O Si O O Si O Si O O Si O O O Si O Si O O O O O Si O Si O O O O Hf O Hf O Hf O O Hf O Hf Hf O O Hf O O O Hf O Hf O Hf O O O Hf O Hf O Hf Hf O Hf O O O O O O O O O O O O Hf O O O O Hf Hf O O Hf O O O Hf Hf Hf O Hf O O Hf O O O Mg Sr O O O Mg O Mg O O Mg Sr O O Sr Sr", "tags": "0110110001000111101101101011110110011101111111001001001110100000110001002121111122221222211212122111112211122121112121212212121212222122211122111111111111111111", "positions_angstrom": [[5.265, 9.789, 6.418], [7.589, 5.743, 9.504], [9.575, 3.828, 16.064], [4.364, 3.748, 6.823], [8.613, 5.175, 10.598], [9.086, 2.859, 14.714], [2.082, 4.79, 7.474], [4.171, 7.804, 8.432], [0.012, 1.104, 7.145], [2.798, 9.018, 11.978], [4.382, 6.175, 8.151], [0.307, 8.926, 6.154], [2.952, 1.602, 7.628], [6.802, 2.513, 10.83], [8.915, 9.378, 11.163], [9.851, 9.506, 12.399], [5.352, 4.415, 13.123], [5.263, 8.869, 7.796], [9.46, 2.654, 10.65], [7.447, 8.816, 11.694], [6.665, 4.502, 8.944], [3.786, 7.788, 11.588], [1.809, 2.926, 9.363], [0.81, 10.486, 6.257], [0.322, 7.724, 16.188], [8.231, 9.89, 6.391], [0.429, 4.762, 16.249], [6.684, 7.374, 11.935], [3.516, 6.213, 11.853], [1.874, 1.004, 12.581], [0.596, 0.721, 8.643], [8.28, 1.734, 11.205], [5.933, 2.041, 14.918], [3.448, 6.298, 5.782], [4.139, 8.991, 5.492], [8.023, 1.433, 12.728], [2.995, 0.208, 11.762], [4.633, 4.116, 10.666], [2.056, 1.378, 8.961], [1.837, 4.012, 16.164], [9.336, 8.359, 9.952], [0.329, 6.209, 15.537], [6.63, 6.699, 10.438], [3.779, 4.974, 18.031], [9.948, 4.242, 10.53], [4.52, 0.585, 12.045], [1.498, 8.148, 5.363], [10.365, 4.466, 8.95], [6.897, 1.339, 15.991], [6.758, 9.815, 5.732], [2.825, 8.132, 7.573], [5.848, 3.449, 9.866], [8.307, 6.558, 8.243], [2.994, 7.885, 5.966], [4.094, 8.118, 9.984], [2.811, 0.488, 10.083], [4.064, 4.647, 12.138], [8.932, 0.849, 6.782], [0.51, 4.492, 11.63], [9.318, 9.075, 5.464], [3.603, 5.219, 7.043], [0.397, 2.699, 7.035], [4.455, 2.186, 7.43], [5.073, 0.924, 6.593], [2.932, 3.767, 12.814], [10.47, 2.49, 14.013], [5.297, 2.321, 8.829], [10.45, 8.149, 7.572], [1.056, 3.74, 8.143], [5.227, 8.058, 12.263], [9.045, 8.014, 8.402], [8.076, 9.159, 7.824], [2.115, 5.823, 23.578], [0.367, 10.052, 18.037], [9.11, 5.823, 23.574], [9.109, 8.796, 18.363], [7.417, 4.709, 18.115], [3.889, 6.303, 19.545], [3.883, 10.056, 17.918], [7.21, 0.861, 19.567], [9.104, 3.014, 23.634], [2.109, 0.573, 23.584], [0.361, 1.865, 23.212], [0.365, 0.611, 21.628], [9.078, 3.481, 18.279], [9.117, 9.702, 22.114], [9.115, 0.574, 23.585], [0.361, 3.338, 21.825], [3.862, 7.113, 23.21], [5.457, 4.631, 16.099], [2.142, 10.005, 19.922], [5.612, 8.263, 23.637], [7.327, 6.235, 19.468], [5.608, 0.573, 23.57], [2.202, 8.85, 18.164], [7.37, 0.606, 21.627], [2.113, 4.451, 22.106], [9.246, 4.677, 19.942], [2.209, 1.996, 19.719], [9.206, 9.989, 20.034], [5.544, 3.712, 18.06], [5.565, 4.826, 19.893], [9.108, 4.448, 22.108], [7.348, 5.859, 21.628], [0.373, 6.175, 19.572], [3.94, 0.881, 19.452], [8.484, 1.462, 15.426], [5.605, 4.453, 22.11], [2.115, 3.015, 23.634], [0.251, 4.933, 17.897], [2.112, 8.265, 23.636], [0.318, 7.492, 17.845], [9.159, 7.277, 19.8], [8.935, 1.978, 19.564], [7.367, 8.584, 21.825], [0.39, 2.413, 18.07], [5.608, 5.821, 23.588], [5.572, 10.086, 19.998], [3.85, 0.604, 21.622], [2.015, 4.738, 19.939], [5.613, 9.694, 22.107], [5.605, 3.013, 23.634], [7.479, 9.994, 18.186], [3.863, 8.58, 21.817], [8.356, 0.286, 10.409], [3.857, 1.864, 23.204], [2.174, 3.467, 18.304], [3.859, 3.327, 21.809], [5.621, 7.367, 19.467], [7.362, 7.112, 23.212], [0.365, 8.584, 21.815], [0.367, 5.86, 21.623], [7.355, 3.333, 21.815], [0.386, 0.896, 19.508], [0.365, 7.117, 23.206], [2.114, 9.701, 22.108], [3.867, 5.856, 21.626], [5.733, 8.777, 17.635], [7.544, 7.542, 17.894], [5.668, 7.712, 15.993], [7.358, 1.867, 23.206], [9.117, 8.263, 23.637], [6.335, 10.325, 16.124], [2.074, 7.338, 19.675], [6.617, 5.166, 14.462], [5.796, 10.344, 10.288], [9.485, 8.586, 15.919], [1.672, 8.584, 16.03], [3.843, 2.427, 17.733], [1.205, 2.952, 12.535], [7.189, 6.669, 13.258], [4.481, 6.261, 16.508], [3.764, 7.542, 17.804], [5.619, 2.13, 19.547], [6.54, 2.659, 13.174], [7.389, 8.799, 14.58], [7.958, 3.793, 14.073], [7.071, 2.203, 17.434], [3.798, 3.026, 14.979], [0.321, 0.024, 14.241]]}, "structure_after_r2SCAN": {"cell_angstrom": [10.5, 10.5, 29.0], "elements": "Si Si O O O Si O Si Si O O Si O O Si O O O O O O Si O O Si Si Si Si O O O Si O O O O Si O Si O O O O O Si O O O Si O O Si O Si O O Si O O O Si O Si O O O O O Si O Si O O O O Hf O Hf O Hf O O Hf O Hf Hf O O Hf O O O Hf O Hf O Hf O O O Hf O Hf O Hf Hf O Hf O O O O O O O O O O O O Hf O O O O Hf Hf O O Hf O O O Hf Hf Hf O Hf O O Hf O O O Mg Sr O O O Mg O Mg O O Mg Sr O O Sr Sr", "tags": "0110110001000111101101101011110110011101111111001001001110100000110001002121111122221222211212122111112211122121112121212212121212222122211122111111111111111111", "positions_angstrom": [[5.265, 9.789, 6.418], [7.576, 5.761, 9.512], [9.848, 4.7, 15.808], [4.364, 3.748, 6.823], [8.621, 5.222, 10.598], [9.405, 3.541, 14.627], [2.082, 4.79, 7.474], [4.171, 7.804, 8.432], [0.012, 1.104, 7.145], [2.752, 9.075, 11.941], [4.382, 6.175, 8.151], [0.307, 8.926, 6.154], [2.952, 1.602, 7.628], [6.814, 2.604, 10.851], [8.86, 9.48, 11.082], [9.7, 9.653, 12.383], [5.574, 4.79, 12.866], [5.263, 8.869, 7.796], [9.486, 2.743, 10.692], [7.325, 8.98, 11.464], [6.665, 4.502, 8.944], [3.762, 7.869, 11.555], [1.812, 2.924, 9.361], [0.81, 10.486, 6.257], [0.531, 8.602, 15.977], [8.231, 9.89, 6.391], [0.69, 5.653, 16.037], [6.679, 7.519, 11.885], [3.468, 6.292, 11.734], [1.877, 1.167, 12.388], [0.596, 0.721, 8.643], [8.302, 1.808, 11.197], [6.182, 2.778, 14.824], [3.448, 6.298, 5.782], [4.139, 8.991, 5.492], [8.082, 1.557, 12.74], [2.996, 0.25, 11.706], [4.586, 4.145, 10.575], [2.056, 1.378, 8.961], [2.107, 4.922, 15.982], [9.345, 8.414, 9.939], [0.586, 7.095, 15.317], [6.619, 6.728, 10.433], [4.017, 5.869, 17.873], [9.974, 4.318, 10.532], [4.53, 0.568, 11.971], [1.498, 8.148, 5.363], [10.365, 4.466, 8.95], [7.152, 2.061, 15.883], [6.758, 9.815, 5.732], [2.825, 8.132, 7.573], [5.834, 3.47, 9.854], [8.307, 6.558, 8.243], [2.994, 7.885, 5.966], [4.109, 8.196, 9.96], [2.862, 0.47, 10.013], [4.174, 4.812, 12.041], [8.932, 0.849, 6.782], [0.611, 4.638, 11.53], [9.318, 9.075, 5.464], [3.603, 5.219, 7.043], [0.397, 2.699, 7.035], [4.455, 2.186, 7.43], [5.073, 0.924, 6.593], [3.148, 3.9, 12.831], [10.746, 2.996, 13.968], [5.297, 2.321, 8.829], [10.45, 8.149, 7.572], [1.056, 3.74, 8.143], [5.191, 8.072, 12.272], [9.045, 8.014, 8.402], [8.076, 9.159, 7.824], [2.328, 6.915, 23.362], [0.568, 10.986, 17.805], [9.324, 6.914, 23.359], [9.296, 9.756, 18.134], [7.62, 5.576, 17.877], [4.093, 7.292, 19.313], [4.119, 10.968, 17.687], [7.402, 1.831, 19.333], [9.317, 4.105, 23.418], [2.323, 1.664, 23.368], [0.575, 2.956, 22.996], [0.579, 1.702, 21.413], [9.33, 4.47, 18.111], [9.33, 10.794, 21.899], [9.329, 1.666, 23.37], [0.574, 4.429, 21.61], [4.076, 8.204, 22.994], [5.579, 5.345, 15.902], [2.355, 11.028, 19.667], [5.826, 9.354, 23.422], [7.558, 7.182, 19.215], [5.821, 1.664, 23.355], [2.417, 9.813, 17.916], [7.584, 1.697, 21.412], [2.327, 5.542, 21.891], [9.449, 5.731, 19.707], [2.409, 3.014, 19.572], [9.419, 11.024, 19.791], [5.752, 4.609, 17.921], [5.808, 5.85, 19.686], [9.321, 5.54, 21.893], [7.562, 6.951, 21.412], [0.596, 7.196, 19.354], [4.133, 1.845, 19.242], [8.76, 2.235, 15.437], [5.819, 5.544, 21.895], [2.328, 4.106, 23.419], [0.488, 5.871, 17.676], [2.326, 9.356, 23.42], [0.541, 8.415, 17.62], [9.37, 8.3, 19.582], [9.128, 2.994, 19.363], [7.58, 9.675, 21.61], [0.614, 3.364, 17.876], [5.821, 6.912, 23.373], [5.755, 11.117, 19.816], [4.064, 1.695, 21.407], [2.224, 5.788, 19.727], [5.827, 10.786, 21.891], [5.818, 4.104, 23.419], [7.614, 10.845, 18.052], [4.077, 9.671, 21.602], [8.362, 0.412, 10.333], [4.071, 2.955, 22.988], [2.381, 4.436, 18.165], [4.073, 4.419, 21.594], [5.835, 8.347, 19.177], [7.575, 8.204, 22.996], [0.579, 9.675, 21.6], [0.58, 6.952, 21.407], [7.568, 4.424, 21.6], [0.59, 1.856, 19.283], [0.579, 8.208, 22.99], [2.328, 10.792, 21.893], [4.08, 6.948, 21.411], [5.916, 9.602, 17.359], [7.796, 8.406, 17.614], [5.828, 8.468, 15.779], [7.572, 2.958, 22.99], [9.331, 9.354, 23.422], [6.652, 11.02, 15.875], [2.29, 8.372, 19.462], [6.78, 5.522, 14.321], [5.741, 10.458, 10.151], [9.656, 9.406, 15.712], [1.832, 9.523, 15.767], [4.018, 3.313, 17.581], [1.433, 3.173, 12.428], [7.371, 7.037, 13.216], [4.614, 7.038, 16.244], [3.905, 8.42, 17.522], [5.803, 3.134, 19.408], [6.81, 3.094, 13.05], [7.546, 9.348, 14.311], [8.247, 4.27, 13.805], [7.175, 2.942, 17.304], [3.953, 3.503, 15.062], [0.224, 0.55, 14.064]]}, "run_times": ["melt and quench of 2 cells with the learned potential PET-MAD, 64 runs (160 atoms): 1,977 to 6,755 s each on 4 vCPUs (AMD EPYC, Intel Xeon).", "r²SCAN relaxation, 128 runs (160 atoms): 87 to 1,146 s each on 16 vCPUs (AMD EPYC, Intel Xeon).", "HSE06 single point, 4 runs (160 atoms): 406 to 487 s each on 16 vCPUs (AMD EPYC)."]}